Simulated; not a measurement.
{"material": "monolayer WSSe (S side down) on Ti(10-11)", "family": "contacts to monolayer semiconductors", "design": {"channel": "S-down-WSSe", "contact": "Ti", "face": "(10-11)"}, "system": "monolayer WSSe (S side down) on Ti(10-11)", "channel": "WSSe (S side down)", "contact": "Ti", "contact_structure": "hcp", "contact_face": "(10-11)", "method": "One unstrained sheet on a slab of the contact, relaxed in r²SCAN+rVV10 by our DFT code, with 0.1 eV of Gaussian smearing, from a structure that the learned potential PET-MAD had chosen and relaxed. The free sheet's HSE06 band edges, with spin–orbit shifts from r²SCAN in VASP, are placed by the electrostatic potential at the sheet's innermost atoms. The values are the cells' weighted mean.", "check_against_measurements": {"summary": "Against published spectra of 18 monolayers on clean conductors (such as those of Bruix et al.), hole barriers were 0.20 eV off (root mean square, and 0.64 at worst), and the change from one channel to another 0.13 eV off, while three monolayer transistors' electron barriers (Xing et al. and Liu et al.) were 0.16 to 0.63 eV under the calculated ones. The change from one contact to another is much less sure: in those spectra it was 0.23 eV off, no better than predicting no change (0.20), and in devices, mostly of thicker flakes that were calculated as one sheet, it was 0.34 eV off against 0.42, a gain that rests on one laboratory's series, with only 5 of 14 large calculated changes measured at half their size or more. One more measured contact gave no result, as its relaxation didn't settle. A later comparison, with one spectrum each of MoSSe, WSSe, PtTe₂, phosphorene, arsenene and PbI₂ (such as that of Sakano et al.), was worse: their hole barriers were 0.38 eV off (0.73 for phosphorene), and a change of channel 0.41 eV, against 0.73 for predicting none. Beyond those, only the dichalcogenides of Mo and W, PtSe₂, InSe and GaSe were compared. The other properties, the metallic compounds and most of the other contacts weren't.", "properties": {"electron barrier": {"bar": "missed, with an error of 0.23 eV in a change of contact in spectra, against 0.20 for predicting no change, though it met the bar in devices and, over all the spectra, for a change of channel", "least_change_taken_as_resolved": "0.45 eV"}, "hole barrier": {"bar": "missed, with an error of 0.23 eV in a change of contact in spectra, against 0.20 for predicting no change, though it met the bar in devices and, over all the spectra, for a change of channel", "least_change_taken_as_resolved": "0.45 eV"}}, "failed": {"a barrier's change between two contacts, against spectra": "an error in a change of 0.23 eV, against a bar of 0.40 and 0.20 for predicting no change, though it beat that against devices"}}, "limits": "This is an ideal, clean and static contact to an undoped sheet, unlike a metal that is evaporated straight onto one. The free sheet's edges are moved rigidly, which leaves out the contact's screening of the gap and the mixing of their states. Barriers read from transistors can be far lower. Only pure Fe, Co and Ni have spin, and no charge density wave is looked for, though a contact's free top layer can relax into one. The sheet can shift one thin slab's work function by up to about 0.3 eV.", "notes": ["its edges are moved with the potential at its middle, so once carriers enter a band that lies on one side, the barriers can be off by about 0.3 eV"], "caution": "Some of these results are doubtful; see the notes after them.", "definitions": "The electron barrier is the sheet's conduction edge less the Fermi level, and the hole barrier the Fermi level less its valence edge. The spacing is between the two facing planes of atoms. The work of separation parts the two without letting either relax.", "free_sheet": {"structure": "Janus 2H", "lattice_A": [3.233, 3.233], "ionisation_energy_eV": 5.964, "electron_affinity_eV": 4.034}, "values": {"electron_barrier_eV": 0.987, "hole_barrier_eV": 0.943, "work_function_of_slab_underside_eV": 4.057, "vacuum_level_change_on_adding_sheet_eV": 0.19, "rigid_work_of_separation_J_per_m2": 3.263, "spacing_between_outer_planes_A": 1.628}, "cells": [{"contact_thickness": "8 planes", "contact_strains": [0.0335, -0.0076], "area_A2": 63.36, "weight": 0.5, "values": {"electron_barrier_eV": 0.984, "hole_barrier_eV": 0.946, "work_function_of_slab_underside_eV": 4.056, "vacuum_level_change_on_adding_sheet_eV": 0.188, "rigid_work_of_separation_J_per_m2": 3.257, "spacing_between_outer_planes_A": 1.627}, "largest_force_eV_per_A": 0.025, "structure_from_learned_potential": {"cell_A": [[0.0, 5.6, 0.0], [-11.315, -2.8, 0.0], [0.0, 0.0, 25.961]], "symbols": ["W", "S", "Se", "W", "S", "Se", "W", "S", "Se", "W", "S", "Se", "W", "S", "Se", "W", "S", "Se", "W", "S", "Se", "Ti", "Ti", "Ti", "Ti", "Ti", "Ti", "Ti", "Ti", "Ti", "Ti", "Ti", "Ti", "Ti", "Ti", "Ti", "Ti", "Ti", "Ti", "Ti", "Ti", "Ti", "Ti", "Ti", "Ti", "Ti", "Ti", "Ti", "Ti", "Ti", "Ti", "Ti", "Ti"], "positions_A": [[-20.261, 3.145, 17.061], [-20.296, 5.057, 15.494], [-20.209, 5.052, 18.714], [-17.117, 3.288, 17.028], [-17.019, 5.178, 15.336], [-17.056, 5.053, 18.774], [-18.613, 6.049, 17.024], [-18.652, 7.994, 15.343], [-18.618, 7.865, 18.739], [-13.64, 3.209, 17.168], [-13.742, 4.84, 15.398], [-13.78, 4.952, 18.962], [-15.294, 5.698, 17.112], [-15.32, 7.748, 15.787], [-15.425, 7.769, 18.674], [-10.574, 3.19, 17.108], [-10.563, 4.977, 15.444], [-10.511, 5.015, 18.822], [-12.229, 5.755, 17.14], [-12.133, 7.637, 15.562], [-12.109, 7.711, 18.807], [0.653, 0.288, 13.89], [-2.437, -0.168, 13.884], [-5.084, -1.303, 13.744], [-7.734, -2.135, 13.788], [-0.818, 2.921, 13.721], [-3.654, 2.149, 13.344], [-6.361, 1.072, 13.45], [-9.146, 0.476, 13.771], [-10.228, -1.237, 11.572], [-1.741, 0.863, 11.572], [-4.57, 0.163, 11.572], [-7.399, -0.537, 11.572], [-10.99, 1.59, 11.386], [-2.503, 3.69, 11.386], [-5.332, 2.99, 11.386], [-8.161, 2.29, 11.386], [-9.14, 0.326, 9.402], [-0.654, 2.426, 9.402], [-3.482, 1.726, 9.402], [-6.311, 1.026, 9.402], [-9.902, -2.446, 9.024], [-1.415, -0.346, 9.024], [-4.244, -1.046, 9.024], [-7.073, -1.746, 9.024], [-8.053, 1.889, 7.323], [-10.882, 1.189, 7.323], [-2.395, 3.289, 7.323], [-5.224, 2.589, 7.323], [-8.814, -0.883, 7.0], [-0.328, 1.216, 7.0], [-3.157, 0.516, 7.0], [-5.986, -0.183, 7.0]]}, "structure_after_dft": {"cell_A": [[0.0, 5.6, 0.0], [-11.315, -2.8, 0.0], [0.0, 0.0, 25.961]], "symbols": ["W", "S", "Se", "W", "S", "Se", "W", "S", "Se", "W", "S", "Se", "W", "S", "Se", "W", "S", "Se", "W", "S", "Se", "Ti", "Ti", "Ti", "Ti", "Ti", "Ti", "Ti", "Ti", "Ti", "Ti", "Ti", "Ti", "Ti", "Ti", "Ti", "Ti", "Ti", "Ti", "Ti", "Ti", "Ti", "Ti", "Ti", "Ti", "Ti", "Ti", "Ti", "Ti", "Ti", "Ti", "Ti", "Ti"], "positions_A": [[-20.344, 3.153, 17.077], [-20.415, 5.032, 15.466], [-20.355, 5.028, 18.76], [-17.215, 3.286, 17.026], [-17.196, 5.224, 15.418], [-17.179, 5.082, 18.766], [-18.824, 6.051, 17.065], [-18.749, 8.005, 15.323], [-18.718, 7.872, 18.748], [-13.801, 3.285, 17.196], [-13.921, 4.866, 15.383], [-13.859, 4.966, 19.052], [-15.329, 5.688, 17.181], [-15.429, 7.714, 15.799], [-15.542, 7.791, 18.74], [-10.646, 3.187, 17.102], [-10.674, 4.991, 15.41], [-10.621, 5.017, 18.805], [-12.384, 5.719, 17.152], [-12.253, 7.64, 15.546], [-12.238, 7.719, 18.776], [0.582, 0.271, 13.898], [-2.559, -0.201, 13.891], [-5.122, -1.417, 13.77], [-7.769, -2.196, 13.843], [-0.891, 2.939, 13.711], [-3.58, 2.133, 13.218], [-6.296, 1.029, 13.519], [-9.154, 0.453, 13.798], [-10.228, -1.237, 11.556], [-1.741, 0.863, 11.556], [-4.57, 0.163, 11.556], [-7.399, -0.537, 11.556], [-10.99, 1.59, 11.338], [-2.503, 3.69, 11.338], [-5.332, 2.99, 11.338], [-8.161, 2.29, 11.338], [-9.14, 0.326, 9.403], [-0.654, 2.426, 9.403], [-3.482, 1.726, 9.403], [-6.311, 1.026, 9.403], [-9.902, -2.446, 9.075], [-1.415, -0.346, 9.075], [-4.244, -1.046, 9.075], [-7.073, -1.746, 9.075], [-8.053, 1.889, 7.32], [-10.882, 1.189, 7.32], [-2.395, 3.289, 7.32], [-5.224, 2.589, 7.32], [-8.814, -0.883, 6.994], [-0.328, 1.216, 6.994], [-3.157, 0.516, 6.994], [-5.986, -0.183, 6.994]]}}, {"contact_thickness": "10 planes", "contact_strains": [0.0335, -0.0076], "area_A2": 63.36, "weight": 0.5, "values": {"electron_barrier_eV": 0.99, "hole_barrier_eV": 0.94, "work_function_of_slab_underside_eV": 4.057, "vacuum_level_change_on_adding_sheet_eV": 0.193, "rigid_work_of_separation_J_per_m2": 3.268, "spacing_between_outer_planes_A": 1.629}, "largest_force_eV_per_A": 0.026, "structure_from_learned_potential": {"cell_A": [[0.0, 5.6, 0.0], [-11.315, -2.8, 0.0], [0.0, 0.0, 28.157]], "symbols": ["W", "S", "Se", "W", "S", "Se", "W", "S", "Se", "W", "S", "Se", "W", "S", "Se", "W", "S", "Se", "W", "S", "Se", "Ti", "Ti", "Ti", "Ti", "Ti", "Ti", "Ti", "Ti", "Ti", "Ti", "Ti", "Ti", "Ti", "Ti", "Ti", "Ti", "Ti", "Ti", "Ti", "Ti", "Ti", "Ti", "Ti", "Ti", "Ti", "Ti", "Ti", "Ti", "Ti", "Ti", "Ti", "Ti", "Ti", "Ti", "Ti", "Ti", "Ti", "Ti", "Ti", "Ti"], "positions_A": [[-13.413, 2.482, 19.303], [-13.405, 4.27, 17.64], [-13.354, 4.309, 21.017], [-10.149, 2.541, 19.216], [-10.178, 4.486, 17.539], [-10.143, 4.359, 20.93], [-11.788, 5.242, 19.256], [-11.825, 7.148, 17.686], [-11.737, 7.145, 20.913], [-6.817, 2.192, 19.305], [-6.845, 4.241, 17.979], [-6.951, 4.262, 20.867], [-8.64, 5.382, 19.219], [-8.548, 7.274, 17.53], [-8.584, 7.148, 20.963], [-3.757, 2.247, 19.334], [-3.66, 4.132, 17.758], [-3.637, 4.204, 21.0], [-5.169, 5.304, 19.362], [-5.269, 6.936, 17.589], [-5.308, 7.045, 21.157], [0.746, -0.05, 15.988], [-2.19, -0.418, 16.084], [-5.278, -0.866, 16.082], [-7.92, -2.015, 15.938], [-0.665, 2.565, 15.973], [-3.656, 2.22, 15.921], [-6.485, 1.447, 15.528], [-9.192, 0.359, 15.65], [-10.228, -1.237, 13.761], [-1.741, 0.863, 13.761], [-4.57, 0.163, 13.761], [-7.399, -0.537, 13.761], [-10.99, 1.59, 13.557], [-2.503, 3.69, 13.557], [-5.332, 2.99, 13.557], [-8.161, 2.29, 13.557], [-9.14, 0.326, 11.633], [-0.654, 2.426, 11.633], [-3.482, 1.726, 11.633], [-6.311, 1.026, 11.633], [-9.902, -2.446, 11.276], [-1.415, -0.346, 11.276], [-4.244, -1.046, 11.276], [-7.073, -1.746, 11.276], [-8.053, 1.889, 9.413], [-10.882, 1.189, 9.413], [-2.395, 3.289, 9.413], [-5.224, 2.589, 9.413], [-8.814, -0.883, 9.002], [-0.328, 1.216, 9.002], [-3.157, 0.516, 9.002], [-5.986, -0.183, 9.002], [-6.965, 3.452, 7.339], [-9.794, 2.752, 7.339], [-1.307, 4.852, 7.339], [-4.136, 4.152, 7.339], [-7.727, 0.68, 7.0], [-10.556, -0.02, 7.0], [-2.069, 2.08, 7.0], [-4.898, 1.38, 7.0]]}, "structure_after_dft": {"cell_A": [[0.0, 5.6, 0.0], [-11.315, -2.8, 0.0], [0.0, 0.0, 28.157]], "symbols": ["W", "S", "Se", "W", "S", "Se", "W", "S", "Se", "W", "S", "Se", "W", "S", "Se", "W", "S", "Se", "W", "S", "Se", "Ti", "Ti", "Ti", "Ti", "Ti", "Ti", "Ti", "Ti", "Ti", "Ti", "Ti", "Ti", "Ti", "Ti", "Ti", "Ti", "Ti", "Ti", "Ti", "Ti", "Ti", "Ti", "Ti", "Ti", "Ti", "Ti", "Ti", "Ti", "Ti", "Ti", "Ti", "Ti", "Ti", "Ti", "Ti", "Ti", "Ti", "Ti", "Ti", "Ti"], "positions_A": [[-13.551, 2.493, 19.296], [-13.574, 4.3, 17.607], [-13.53, 4.326, 20.998], [-10.418, 2.561, 19.27], [-10.33, 4.508, 17.523], [-10.314, 4.382, 20.954], [-11.93, 5.263, 19.274], [-12.002, 7.139, 17.66], [-11.951, 7.135, 20.96], [-6.927, 2.2, 19.379], [-7.033, 4.225, 17.993], [-7.132, 4.302, 20.937], [-8.81, 5.396, 19.233], [-8.788, 7.333, 17.637], [-8.772, 7.194, 20.972], [-3.979, 2.227, 19.343], [-3.844, 4.151, 17.739], [-3.834, 4.229, 20.966], [-5.397, 5.395, 19.385], [-5.522, 6.983, 17.576], [-5.451, 7.074, 21.245], [0.657, -0.096, 16.043], [-2.324, -0.419, 16.093], [-5.473, -0.881, 16.096], [-8.01, -2.144, 15.959], [-0.718, 2.552, 16.002], [-3.775, 2.262, 15.918], [-6.412, 1.462, 15.378], [-9.133, 0.328, 15.736], [-10.228, -1.237, 13.76], [-1.741, 0.863, 13.76], [-4.57, 0.163, 13.76], [-7.399, -0.537, 13.76], [-10.99, 1.59, 13.516], [-2.503, 3.69, 13.516], [-5.332, 2.99, 13.516], [-8.161, 2.29, 13.516], [-9.14, 0.326, 11.608], [-0.654, 2.426, 11.608], [-3.482, 1.726, 11.608], [-6.311, 1.026, 11.608], [-9.902, -2.446, 11.276], [-1.415, -0.346, 11.276], [-4.244, -1.046, 11.276], [-7.073, -1.746, 11.276], [-8.053, 1.889, 9.392], [-10.882, 1.189, 9.392], [-2.395, 3.289, 9.392], [-5.224, 2.589, 9.392], [-8.814, -0.883, 9.052], [-0.328, 1.216, 9.052], [-3.157, 0.516, 9.052], [-5.986, -0.183, 9.052], [-6.965, 3.452, 7.313], [-9.794, 2.752, 7.313], [-1.307, 4.852, 7.313], [-4.136, 4.152, 7.313], [-7.727, 0.68, 6.973], [-10.556, -0.02, 6.973], [-2.069, 2.08, 6.973], [-4.898, 1.38, 6.973]]}}], "notes_on_the_results": {"notes": ["in the first cell, the contact's top atoms have rearranged, by up to 0.42 Å over the learned potential's relaxation and DFT's, while the slab's underside was held flat, so the barriers and the step in the vacuum level include any change that this makes in the contact", "in the second cell, the contact's top atoms have rearranged, by up to 0.45 Å over the learned potential's relaxation and DFT's, while the slab's underside was held flat, so the barriers and the step in the vacuum level include any change that this makes in the contact", "the sheet is polar, so its ionisation energy and affinity are those of the side that faces the contact; on the free sheet's far side the vacuum level differs from that side's by −0.71 eV, in r²SCAN", "the sheet is bound by over 2 J/m², so mixed states probably fill its gap, and the barriers only say where the free sheet's edges would lie"]}, "run_times": ["starting structure from the learned potential PET-MAD, 2 runs (53 to 61 atoms): 54 to 71 s each on 16 vCPUs (AMD EPYC).", "r²SCAN+rVV10 relaxation in our DFT code, 2 runs (53 to 61 atoms): 558 to 580 s each on 16 vCPUs (AMD EPYC).", "r²SCAN+rVV10 single point in our DFT code, 2 runs (53 to 61 atoms): 136 to 169 s each on 16 vCPUs (AMD EPYC).", "r²SCAN+rVV10 single points on the whole and its two parts in our DFT code, 2 runs (53 to 61 atoms): 141 to 170 s each on 16 vCPUs (AMD EPYC)."]}